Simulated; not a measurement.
{"material": "amorphous SiO₂/largely crystalline HfO₂ with an oxide layer of Mo, at 10.9×10¹⁴ cations/cm²", "family": "thinner and thicker dipole layers between amorphous silica and largely crystalline hafnia", "design": {"dopant": "Mo", "codopant": null, "share": 50, "cations": 12}, "added_cations_1e14_per_cm2": {"Mo": 10.88}, "method": "Learned potentials made this structure. NEP89 quenched the two films, and PET-MAD relaxed them, and then, with every mass set to 25 u, melted the middle of the stack at 5000 K, held it at 3200 K for 4.5 ps, cooled it to 1400 K in 9 ps and then to 100 K, and relaxed it. r²SCAN at 500 eV (PAW, Γ point, dipole correction) then relaxed it for up to 12 steps, towards 0.12 eV/Å. Atoms tagged 0 stayed where the potentials put them, and those tagged 2 moved as one body. The undoped stacks' and crystalline oxides' values were calculated beforehand in the DFT code, with the same PAW files. A threshold shift is the vacuum step of a blank, which is the same stack with a layer of HfO₂, less this stack's. The blank's layer has as many cations as this one. What HSE06 adds to the blank is taken from a blank with eight. No cell was tested for whether bonds still join the silica to the hafnia.", "check_against_measurements": "At this dose the method failed its check. With La, Al and Y, mean shifts from the blank were 0.37 V off, where predicting no shift gives 0.29, though the three came out in the measured order. From the stack with no layer, which wasn't the check's zero, they were 0.20 V off. The measured values were interpolated or scaled from other doses, and the other elements and quantities are unchecked at this one. No measured shift was compared for Mo.", "limits": "There is no silicon channel, gate metal or fixed charge, and the layer was put at the interface by hand. The potentials have no explicit long-range electrostatics. PET-MAD's energies favour large dipoles more than r²SCAN's do, so it probably exaggerates differences between layers. The slab's free faces can set its gap. The melt's height is fixed by an assumed volume for each oxide, which the added thickness mostly repeats.", "note": "This is one small glass. Its step scatters from glass to glass by 0.6 to 1.2 V, depending on the layer, so only the mean of many is a prediction. A state's shares are as the DFT code divides it among the atoms, and another division would give other shares.", "zero_of_the_shifts": "The blank only adds HfO₂ to HfO₂, which should shift nothing, yet its vacuum step lies 0.41 ± 0.05 V from that of the stack with no layer, for an unknown cause. So the zero of these shifts is unsure by about that much, and those from the blank were mostly more negative than the measured ones.", "threshold_shift_of_all_cells_V": {"mean": -0.455, "standard_error": 0.092, "cells": 126, "mean_from_the_stack_with_no_layer": -0.041}, "r2SCAN": {"vacuum_step_hafnia_less_silica_eV": -0.955, "slab_gap_eV": 2.137, "highest_filled_state_shares": {"Si": 0.0, "O": 0.97, "Hf": 0.0, "Mo": 0.03}, "lowest_empty_state_shares": {"Si": 0.0, "O": 0.34, "Hf": 0.03, "Mo": 0.63}, "threshold_shift_V": -0.888, "largest_force_left_eV_per_angstrom": 0.112, "dopants": {"Mo": {"effective_coordination_number": 4.09, "oxygen_bond_angstrom": 1.794, "share_of_its_oxygens_on_Si": 0.12, "share_of_its_oxygens_on_Hf": 0.56}}, "Si_O_Si_bridges": 45, "oxygens_on_one_Si": 6, "O_O_bonds": 0}, "structure_from_the_learned_potentials": {"cell_angstrom": [10.5, 10.5, 33.0], "elements": "Si O O O O Si O Si O O O O O O O O Si O O O O Si Si O Si Si Si Si O O O O O O O O O Si O O O Si Si O O O Si O Si Si Si Si O O Si O O O O O O O Si Si O O Si Si O Si O O Hf O O O Hf O O Hf O Hf Hf Hf O O O Hf Hf Hf O O O O O O O O O O O Hf O Hf Hf O O O Hf Hf O Hf O Hf O O O O O Hf Hf O O O O O Hf O O O O Hf Hf O Hf O O O O O O O Hf Hf O Mo O Mo O O Mo O O Mo O O Mo Mo Mo O O O O O O O O Mo O O O O O Mo O O Mo O O O O O O O O Mo O O O O O Mo", "tags": "111110011001101000000000011101110111111111001001100110110110101100000001212111111121211212121212122122221121111111212222212221112212211122221222111111111111111111111111111111111111111111111111", "positions_angstrom": [[2.526, 9.694, 10.973], [6.093, 3.824, 11.108], [2.938, 5.453, 14.977], [2.391, 8.069, 11.001], [3.947, 10.263, 10.4], [8.188, 0.898, 6.775], [1.486, 5.811, 5.126], [0.712, 10.172, 13.278], [8.45, 7.958, 12.573], [5.612, 6.841, 7.122], [10.018, 4.666, 8.385], [8.525, 3.468, 10.077], [10.498, 6.903, 11.31], [2.063, 1.444, 7.746], [8.758, 9.137, 10.246], [3.98, 1.221, 5.797], [5.26, 0.381, 6.368], [0.76, 6.857, 7.441], [5.217, 0.581, 7.968], [10.128, 4.132, 5.879], [8.543, 2.496, 7.101], [6.962, 6.324, 7.921], [1.515, 7.2, 6.035], [6.756, 0.891, 5.963], [4.861, 9.972, 9.076], [1.575, 6.674, 10.996], [9.991, 2.782, 10.394], [6.194, 0.45, 13.049], [9.312, 0.175, 5.8], [0.436, 1.071, 14.029], [8.097, 5.615, 11.457], [9.797, 2.13, 11.871], [3.102, 7.544, 6.249], [10.086, 9.96, 12.172], [3.43, 3.259, 11.461], [2.144, 10.153, 12.503], [6.255, 9.434, 9.682], [10.459, 2.447, 13.321], [1.475, 10.364, 9.958], [10.335, 1.697, 9.226], [6.702, 5.442, 9.26], [4.955, 3.202, 12.074], [1.259, 4.335, 5.839], [4.125, 8.691, 8.383], [1.714, 5.962, 9.562], [7.865, 5.227, 7.055], [2.407, 1.551, 6.115], [4.881, 4.056, 13.434], [9.178, 6.556, 12.187], [0.943, 5.465, 8.262], [9.067, 4.085, 7.134], [7.711, 9.165, 9.045], [4.792, 0.729, 18.976], [0.387, 9.993, 7.665], [8.638, 9.393, 11.824], [7.908, 3.443, 20.174], [1.448, 0.438, 5.419], [7.459, 10.423, 12.185], [5.417, 1.674, 12.35], [7.754, 7.709, 8.354], [0.87, 3.668, 10.6], [8.077, 10.421, 8.12], [7.367, 4.569, 10.464], [1.985, 3.95, 11.788], [0.643, 8.482, 5.482], [5.111, 9.277, 6.043], [0.287, 9.986, 6.042], [4.492, 8.036, 6.927], [2.027, 2.975, 5.382], [0.948, 0.635, 8.666], [1.867, 4.512, 7.342], [9.295, 3.169, 14.197], [8.543, 9.706, 26.336], [8.699, 6.223, 24.233], [4.662, 9.699, 27.822], [8.784, 2.747, 24.127], [2.442, 9.63, 22.506], [6.146, 2.76, 23.821], [8.817, 4.786, 22.306], [2.322, 6.256, 22.57], [1.728, 0.262, 17.671], [5.001, 7.964, 23.786], [0.708, 0.945, 27.433], [2.87, 6.984, 16.434], [7.428, 0.957, 26.053], [7.568, 6.304, 20.529], [3.051, 2.508, 20.579], [5.96, 0.952, 27.446], [4.973, 4.453, 23.759], [3.3, 6.19, 26.342], [8.887, 7.713, 22.297], [1.853, 9.692, 27.86], [3.613, 6.212, 24.239], [4.662, 6.194, 27.824], [1.561, 1.0, 22.419], [1.855, 6.19, 27.861], [3.646, 4.543, 22.328], [7.108, 6.206, 27.874], [1.857, 2.691, 27.86], [0.783, 6.235, 24.016], [4.712, 4.45, 25.858], [0.71, 7.943, 27.437], [4.708, 0.947, 25.861], [0.709, 4.442, 27.436], [2.314, 2.908, 22.555], [7.485, 9.476, 20.538], [4.665, 2.702, 27.815], [6.203, 6.196, 24.057], [10.334, 0.984, 23.629], [10.312, 8.05, 23.754], [0.775, 6.928, 16.194], [5.286, 0.895, 23.838], [9.585, 2.261, 21.8], [10.236, 4.438, 23.751], [9.955, 0.957, 25.849], [4.287, 0.4, 22.128], [9.96, 7.951, 25.853], [4.712, 7.942, 25.864], [9.912, 9.706, 27.807], [5.959, 4.452, 27.448], [8.546, 6.206, 26.342], [6.56, 7.825, 22.323], [7.43, 7.954, 26.056], [7.108, 2.703, 27.868], [7.105, 9.704, 27.865], [0.912, 9.743, 24.022], [7.62, 2.942, 22.329], [8.805, 9.626, 24.203], [2.182, 0.942, 26.045], [9.914, 6.2, 27.815], [0.85, 2.747, 24.053], [8.544, 2.707, 26.337], [3.298, 9.693, 26.343], [9.445, 10.243, 22.0], [8.513, 9.827, 18.816], [10.48, 3.743, 19.267], [9.957, 4.454, 25.852], [2.186, 7.941, 26.052], [7.43, 4.459, 26.058], [2.182, 4.442, 26.047], [3.643, 2.632, 24.115], [9.916, 2.702, 27.809], [5.961, 7.95, 27.451], [3.298, 2.694, 26.338], [6.257, 9.612, 23.847], [6.225, 0.608, 16.338], [7.339, 5.226, 18.026], [8.739, 4.823, 14.884], [3.329, 8.453, 15.115], [7.032, 9.926, 17.547], [10.017, 8.038, 15.691], [9.694, 5.77, 13.511], [5.251, 6.818, 13.544], [6.991, 4.883, 19.62], [2.525, 6.152, 20.485], [0.421, 8.974, 14.36], [4.681, 5.01, 15.04], [7.809, 9.62, 22.339], [3.762, 5.823, 19.283], [8.635, 7.061, 15.374], [1.214, 8.003, 22.23], [7.185, 0.861, 22.547], [5.111, 9.708, 13.137], [5.117, 4.603, 19.67], [4.684, 3.793, 16.18], [6.578, 2.121, 17.003], [9.527, 9.106, 16.975], [1.64, 9.625, 18.903], [9.418, 4.743, 16.407], [2.694, 9.94, 20.365], [4.628, 7.237, 18.968], [10.424, 9.215, 19.349], [2.188, 5.555, 11.998], [5.006, 8.322, 14.377], [6.77, 0.836, 14.512], [5.821, 2.298, 21.056], [7.585, 6.27, 22.701], [0.786, 1.245, 19.857], [6.418, 4.728, 22.178], [3.682, 9.697, 24.223], [2.898, 5.398, 17.798], [6.345, 8.757, 15.343], [8.787, 1.23, 18.882], [2.284, 8.158, 18.044], [3.721, 7.9, 22.301], [9.938, 2.284, 19.92], [4.885, 6.572, 16.102], [1.297, 3.345, 13.129], [1.132, 4.505, 22.236], [4.545, 0.421, 16.245], [7.005, 4.857, 14.939], [4.431, 1.381, 20.492]]}, "structure_after_r2SCAN": {"cell_angstrom": [10.5, 10.5, 33.0], "elements": "Si O O O O Si O Si O O O O O O O O Si O O O O Si Si O Si Si Si Si O O O O O O O O O Si O O O Si Si O O O Si O Si Si Si Si O O Si O O O O O O O Si Si O O Si Si O Si O O Hf O O O Hf O O Hf O Hf Hf Hf O O O Hf Hf Hf O O O O O O O O O O O Hf O Hf Hf O O O Hf Hf O Hf O Hf O O O O O Hf Hf O O O O O Hf O O O O Hf Hf O Hf O O O O O O O Hf Hf O Mo O Mo O O Mo O O Mo O O Mo Mo Mo O O O O O O O O Mo O O O O O Mo O O Mo O O O O O O O O Mo O O O O O Mo", "tags": "111110011001101000000000011101110111111111001001100110110110101100000001212111111121211212121212122122221121111111212222212221112212211122221222111111111111111111111111111111111111111111111111", "positions_angstrom": [[2.549, 9.703, 10.963], [6.198, 3.833, 11.206], [3.428, 5.516, 15.436], [2.415, 8.08, 10.994], [3.966, 10.282, 10.4], [8.188, 0.898, 6.775], [1.486, 5.811, 5.126], [0.836, 10.18, 13.331], [8.47, 7.976, 12.606], [5.612, 6.841, 7.122], [10.018, 4.666, 8.385], [8.637, 3.503, 10.171], [10.527, 6.927, 11.315], [2.063, 1.444, 7.746], [8.767, 9.182, 10.285], [3.98, 1.221, 5.797], [5.26, 0.381, 6.368], [0.76, 6.857, 7.441], [5.217, 0.581, 7.968], [10.128, 4.132, 5.879], [8.543, 2.496, 7.101], [6.962, 6.324, 7.921], [1.515, 7.2, 6.035], [6.756, 0.891, 5.963], [4.861, 9.972, 9.076], [1.599, 6.684, 10.996], [10.092, 2.784, 10.46], [6.438, 0.536, 13.298], [9.312, 0.175, 5.8], [0.537, 1.078, 14.082], [8.156, 5.644, 11.512], [9.908, 2.123, 11.937], [3.102, 7.544, 6.249], [10.166, 9.889, 12.29], [3.59, 3.321, 11.718], [2.222, 10.202, 12.485], [6.258, 9.428, 9.675], [10.562, 2.458, 13.386], [1.49, 10.355, 9.947], [10.368, 1.711, 9.261], [6.776, 5.435, 9.287], [5.134, 3.276, 12.296], [1.259, 4.335, 5.839], [4.125, 8.691, 8.383], [1.707, 5.951, 9.568], [7.865, 5.227, 7.055], [2.407, 1.551, 6.115], [5.187, 4.212, 13.614], [9.23, 6.596, 12.23], [0.943, 5.465, 8.262], [9.067, 4.085, 7.134], [7.726, 9.168, 9.066], [5.893, 0.876, 19.577], [0.387, 9.993, 7.665], [8.693, 9.414, 11.878], [8.966, 3.533, 20.786], [1.448, 0.438, 5.419], [7.554, 10.481, 12.254], [5.596, 1.761, 12.656], [7.754, 7.709, 8.354], [1.019, 3.61, 10.66], [8.077, 10.421, 8.12], [7.445, 4.588, 10.52], [2.098, 3.965, 11.875], [0.643, 8.482, 5.482], [5.111, 9.277, 6.043], [0.287, 9.986, 6.042], [4.492, 8.036, 6.927], [2.027, 2.975, 5.382], [0.948, 0.635, 8.666], [1.867, 4.512, 7.342], [9.434, 3.213, 14.277], [9.698, 9.807, 26.917], [9.861, 6.366, 24.81], [5.817, 9.8, 28.403], [9.909, 2.82, 24.712], [3.493, 9.71, 23.043], [7.254, 2.849, 24.439], [9.885, 4.864, 22.945], [3.415, 6.345, 23.146], [2.762, 0.283, 18.228], [6.092, 8.071, 24.346], [1.864, 1.046, 28.014], [3.471, 7.018, 16.915], [8.583, 1.058, 26.634], [8.715, 6.386, 21.182], [4.083, 2.585, 21.15], [7.115, 1.053, 28.028], [6.067, 4.528, 24.328], [4.455, 6.291, 26.923], [9.918, 7.867, 22.921], [3.008, 9.793, 28.442], [4.754, 6.31, 24.805], [5.818, 6.295, 28.405], [2.619, 1.089, 22.973], [3.01, 6.291, 28.442], [4.719, 4.621, 22.919], [8.263, 6.307, 28.456], [3.013, 2.792, 28.441], [1.921, 6.33, 24.608], [5.868, 4.551, 26.44], [1.866, 8.044, 28.018], [5.864, 1.048, 26.442], [1.865, 4.544, 28.017], [3.381, 2.992, 23.14], [8.489, 9.629, 21.066], [5.821, 2.803, 28.397], [7.34, 6.289, 24.671], [11.407, 1.056, 24.206], [11.4, 8.146, 24.335], [1.407, 7.071, 16.516], [6.383, 0.974, 24.389], [10.642, 2.319, 22.355], [11.349, 4.543, 24.333], [11.11, 1.058, 26.43], [5.37, 0.464, 22.633], [11.115, 8.052, 26.435], [5.868, 8.043, 26.445], [11.068, 9.807, 28.388], [7.114, 4.553, 28.03], [9.701, 6.307, 26.923], [7.59, 7.884, 22.857], [8.586, 8.055, 26.637], [8.264, 2.805, 28.45], [8.26, 9.805, 28.447], [2.031, 9.83, 24.585], [8.71, 3.038, 22.945], [9.955, 9.793, 24.788], [3.337, 1.044, 26.626], [11.069, 6.302, 28.396], [1.951, 2.838, 24.629], [9.699, 2.808, 26.919], [4.454, 9.794, 26.924], [10.52, 10.306, 22.543], [9.309, 9.968, 19.183], [11.513, 3.74, 19.823], [11.112, 4.555, 26.434], [3.341, 8.042, 26.633], [8.585, 4.56, 26.639], [3.337, 4.543, 26.628], [4.758, 2.704, 24.673], [11.071, 2.803, 28.39], [7.116, 8.051, 28.032], [4.453, 2.795, 26.919], [7.387, 9.692, 24.396], [6.984, 0.734, 16.588], [8.544, 5.369, 18.681], [9.126, 4.896, 15.028], [3.852, 8.565, 15.671], [7.872, 10.166, 17.858], [10.625, 8.142, 15.981], [9.818, 5.843, 13.545], [5.669, 6.946, 13.868], [8.097, 5.012, 20.25], [3.651, 6.269, 21.057], [0.781, 9.018, 14.481], [5.174, 5.104, 15.283], [8.878, 9.699, 22.849], [4.843, 6.055, 19.788], [9.258, 7.154, 15.657], [2.265, 8.073, 22.799], [8.266, 0.96, 23.114], [5.392, 9.795, 13.568], [6.208, 4.842, 20.192], [5.286, 3.834, 16.353], [7.479, 2.281, 17.064], [10.226, 9.238, 17.274], [2.488, 9.659, 19.44], [10.014, 4.787, 16.441], [3.551, 9.87, 20.905], [5.664, 7.501, 19.513], [11.201, 9.337, 19.687], [2.234, 5.583, 12.006], [5.47, 8.4, 14.815], [7.207, 0.917, 14.665], [6.863, 2.481, 21.696], [8.666, 6.368, 23.327], [1.728, 1.205, 20.378], [7.495, 4.836, 22.773], [4.819, 9.821, 24.778], [3.955, 5.569, 18.328], [6.879, 8.915, 15.654], [9.718, 1.329, 19.392], [3.038, 8.132, 18.598], [4.782, 8.005, 22.887], [10.924, 2.3, 20.469], [5.449, 6.677, 16.366], [1.374, 3.392, 13.211], [2.207, 4.597, 22.804], [5.315, 0.64, 16.806], [7.415, 5.031, 15.259], [5.52, 1.537, 21.083]]}, "run_times": ["melt and quench of 2 cells with the learned potential PET-MAD, 64 runs (192 atoms): 2,609 to 7,186 s each on 4 vCPUs (AMD EPYC, Intel Xeon).", "r²SCAN relaxation, 127 runs (192 atoms): 134 to 1,825 s each on 16 vCPUs (AMD EPYC, Intel Xeon).", "HSE06 single point, 4 runs (192 atoms): 673 to 874 s each on 16 vCPUs (AMD EPYC)."]}